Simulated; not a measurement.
{"formula": "C13H13Cl2NO", "space_group": "P2_1", "property": "refractive index and optical absorption", "method": {"name": "r²SCAN+rVV10 by independent particles, moved to HSE06's gap, without excitons, local fields, phonons or spin–orbit coupling", "program": "dft", "known_error": "In our tests on three crystals of molecules or rare-gas atoms the refractive index was 6 to 9% too high, partly because their relaxed cells are denser than the measured ones."}, "notes": ["Local fields, which are strong in a molecule or a molecular ion, would lower the index most along its bonds, and can halve the birefringence, though they hardly changed a carbonate's.", "The onsets rest on HSE06's gap, which is too narrow in such crystals, and leave out excitons, which lower a real edge and so take back much of that error, or reverse it. In our two tests, that gap lay 0.3 and 0.4 eV above the measured edge of absorption.", "The remaining notes are on the crystal's structure and ground state.", "In a crystal of molecules, the gap in r²SCAN+rVV10 was typically 35 to 45% narrower than by G₀W₀ in our tests."], "values": {"refractive_index_at_long_wavelengths": 1.75, "electronic_permittivity": 3.06, "refractive_index_at_589_nm": 1.78, "refractive_index_at_589_nm_by_polarisation": {"along b": 1.74, "at 3° from c": 1.76, "nearly perpendicular to the bc plane": 1.85}, "birefringence_at_long_wavelengths": 0.09, "birefringence_at_589_nm": 0.103, "abbe_number": 28, "onset_of_direct_absorption_at_1_per_μm_eV": 4.78, "onset_above_band_gap_eV": 0.06, "onset_of_direct_absorption_at_10_per_μm_eV": 4.84, "direct_absorption_at_589_nm_per_μm": 0, "efficiency_of_an_ideal_solar_cell_0.5_μm_thick_by_direct_absorption_percent": 0.0}, "structure": {"cell": {"a": 10.347, "b": 5.466, "c": 10.83, "beta": 105.37}, "sites": [["C", "2a", 0.0179, 0, 0.228], ["C", "2a", 0.0302, 0.3977, 0.3892], ["C", "2a", 0.0917, 0.793, 0.6728], ["C", "2a", 0.1006, 0.5946, 0.7548], ["C", "2a", 0.1424, 0.0968, 0.2922], ["C", "2a", 0.1482, 0.3021, 0.3708], ["C", "2a", 0.2812, 0.4217, 0.4298], ["C", "2a", 0.3019, 0.1158, 0.1679], ["C", "2a", 0.3528, 0.8896, 0.9913], ["C", "2a", 0.368, 0.3542, 0.2325], ["C", "2a", 0.3881, 0.306, 0.376], ["C", "2a", 0.3924, 0.9575, 0.1138], ["C", "2a", 0.475, 0.3841, 0.7999], ["H", "2a", 0.033, 0.5574, 0.4491], ["H", "2a", 0.1962, 0.5163, 0.8047], ["H", "2a", 0.2106, 0.1541, 0.0929], ["H", "2a", 0.2561, 0.9447, 0.9304], ["H", "2a", 0.2739, 0.618, 0.4098], ["H", "2a", 0.3076, 0.3993, 0.534], ["H", "2a", 0.3034, 0.5123, 0.2006], ["H", "2a", 0.4163, 0.7773, 0.9492], ["H", "2a", 0.4152, 0.5441, 0.7594], ["H", "2a", 0.4186, 0.2733, 0.8514], ["H", "2a", 0.4626, 0.3877, 0.2093], ["H", "2a", 0.489, 0.3459, 0.4346], ["H", "2a", 0.4885, 0.28, 0.7181], ["O", "2a", 0.3702, 0.0431, 0.3832], ["N", "2a", 0.2619, 0.9883, 0.2739], ["Cl", "2a", 0.0109, 0.7619, 0.1203], ["Cl", "2a", 0.2373, 0.9188, 0.6481]], "relaxed_in": "r²SCAN+rVV10", "starting_structure": "a measured one from the Crystallography Open Database"}, "ground_state": {"method": "r²SCAN+rVV10", "program": "dft", "energy_above_hull_meV_per_atom": 304, "magnetic_order": "none"}, "notes_on_the_results": {"notes": ["Every transition is moved up by 0.90 eV, which makes the least direct gap 4.78 eV, as in HSE06. The band gap in HSE06 is 4.72 eV, and without phonons nothing is absorbed between the two.", "The transition across r²SCAN+rVV10's least direct gap, at Γ, is weak: its Kane energy 2|p|²/m is 0.08 eV, as a mean over polarisations. The first transition at that point whose mean Kane energy is 1 eV or more lies 0.30 eV higher. But absorption is strong just above that gap, so the transition across the least direct gap doesn't describe the edge.", "Some polarisation reaches 1 per μm at 4.78 eV, and at 4.87 eV all of them do, a spread of 0.10 eV. The first polarisation lies along b and the last at 25° from c, 90° apart.", "Up to 12 eV, the mean ε₂, smoothed by 0.1 eV, has 5 peaks, of which the lowest in energy and the most prominent are 3.0 at 5.2 eV, 3.5 at 6.0 eV, 2.1 at 6.5 eV and 3.1 at 11.7 eV."]}, "run_times": {"this_property": ["HSE06 single point with band energies (60 atoms, 12 k-points, bands at 7 k-points): 61 s on 16 vCPUs (Intel Xeon).", "r²SCAN+rVV10 single point with independent-particle optics (60 atoms, 32 k-points, 16-point k-mesh for the optics, 234 bands, k·p interpolation between the k-points): 29 s on 16 vCPUs (AMD EPYC).", "r²SCAN+rVV10 single point with independent-particle optics (60 atoms, 32 k-points, 1 k-point for the optics, 90 empty bands): 35 s on 16 vCPUs (AMD EPYC).", "Together these used 33 vCPU-minutes."]}}